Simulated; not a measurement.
{"property": "core-level binding energies and their shifts (XPS)", "surface": "TiN(111), with a full layer of O in the places of the next N, and H on one O in three", "species": "MeOH (methanol), adsorbed whole. No atom of it is within bonding distance of the surface. It donates 1 hydrogen bond and accepts 1 hydrogen bond.", "structure_from": "r²SCAN+rVV10 in our DFT code relaxed it, after a search with a learned potential. It's the lowest structure found in which the adsorbate stays whole, and its reactions, which may lead lower, weren't searched for. In that functional it lies at -0.71 eV from the clean slab and the free adsorbate.", "series": ["Core levels after adsorption of water and the alcohols, ROH, on TiN(111), with a full layer of O in the places of the next N, and H on one O in three, changing the group R", "Core levels after adsorption of MeOH on the metals, nitrides and oxides that meet in selective deposition, changing the surface", "Core levels after adsorption of MeOH on TiN(111), changing how the surface is ended"], "slab": "The slab was cut from the bulk crystal, with 7 atomic layers, of which 4 are Ti. The lowest 3 are held at the bulk's places. A held layer of O covers its back. Here its cell has 48 Ti, 36 N, 25 O, 8 H and C in all, on 0.93 nm², which makes 1.08 of the added species per nm². The full, ordered layer is an idealised ending.", "definition": "A binding energy is the energy that takes one electron out of that atom's core shell, with the other electrons relaxed and the nuclei held, as in the main line of an X-ray photoelectron spectrum (XPS). It counts from the Fermi level. For a shift from a gas, the clean face's work function is added. A shift is this line less the other, so that a positive one is a higher binding energy. Its initial-state part is the change in the depth of the shell's Kohn–Sham level without a hole, and its final-state part is the rest, which is negative where the hole is better screened. Satellites, multiplets and vibrations are left out.", "method": "Plane-wave PAW DFT in VASP 6.6.1, in r²SCAN, RPBE and PBEsol, all on that one structure, with a cutoff of 450 eV, real-space projectors, Gaussian smearing of 0.15 eV, a shifted 3×3 mesh, and the Coulomb kernel cut off across the vacuum. The PAW files are Ti_sv, N_GW, O, H and C. Each energy is the difference of two self-consistent total energies, with and without the hole (ΔSCF). The hole is spherical and has no spin, and the rest of the core is frozen. The runs have no spin. The electron goes to the Fermi level. Our own classical correction, for a charge and its mirror image with the calculated dipole, takes out the repulsion of the hole's periodic images. Charges are Bader's, from critic2, and count the hole's own. They're only a rough guide to a shift, since a hole makes its atom's basin swell, and the border between two atoms of one element moves easily. So a species' gain of Bader electrons overstates what the hole draws from the slab, most of all where its atom is bonded to the surface. A bond here is a distance within about 0.4 Å of the sum of two covalent radii.", "scale": "The calculation gives only differences, so each functional is made to match one measured line of each element, which no shift depends on: O 1s at 539.9 eV in H2O gas (as given by Ozaki et al., 2016); C 1s at 290.84 eV in CH4 gas (as given by Wang and Chong, 2025); N 1s at 405.52 eV in NH3 gas (as given by Jana and Herbert, 2023); Ti 2p3/2 at 453.8 eV from the Fermi level in titanium (as given by the X-Ray Data Booklet).", "known_errors": "Our lab check was on faces of metals, clean and with atoms or small molecules. r²SCAN missed 19 measured shifts of the substrate's own top atoms by 0.07 eV on average, or 20% of their mean size (RPBE by 0.06 eV and PBEsol by 0.06 eV), and by 0.1 at most, and had the right sign in 15 of the 15 of 0.2 eV or more. It missed 34 binding energies by 0.20 eV on average, or 0.05% (RPBE by 0.26 eV and PBEsol by 0.27 eV), and by 0.7 at most. In a change of those from one species or surface to another it missed by 0.29 eV, or 23% of the changes' mean size. That met our own marks. It had no case like this one, with such a species on this sort of substrate, so these values' errors may be larger. The scale of Ti is set in a metallic crystal, and carries over to other materials less well. On such scales r²SCAN's binding energies of gases were off from measurements by -0.1 to +0.1 eV for Sn, -1.2 to -0.3 eV for Ti, -1.1 to -0.3 eV for Cr, +0.3 to +0.4 eV for Fe and +0.2 to +0.9 eV for Co (at most 0.3%), and no other element was tested. A distance between such a line and another element's has that error too, and shifts between like compounds should be surer. On the molecules by which we chose the PAW files, r²SCAN's shifts differed on average from those of all-electron PySCF, whose whole core relaxes, by 0.03 eV for O (2%; 8 molecules; 0.05 eV in the final-state part alone), 0.05 eV for C (1%; 10 molecules; 0.03 eV in the final-state part alone), 0.04 eV for N (1%; 8 molecules; 0.02 eV in the final-state part alone) and 0.09 eV for Ti (3%; 3 molecules; 0.10 eV in the final-state part alone). In tests on Al, Cu or Ru, a line moved by 0.02 eV on average and 0.07 at most with the holes twice as far apart, at the same coverage (6 holes, in PBEsol); by 0.01 eV on average and 0.02 at most with a finer k-mesh (6 holes, in PBEsol); by 0.04 eV on average and 0.14 at most with a cutoff of 600 eV and exact projectors (6 holes, in r²SCAN). At the top of a tall species the holes' distance moved one by 0.11 eV. No thicker slab of a metal was tested. No shift of a surface species from a free molecule was checked against measurements, and such a one also has the error of the face's vacuum level. The lines are for this coverage, and include the field of the species in the other cells. In three PBEsol tests outside metals, a quarter of the coverage moved a line by 0.14 to 0.37 eV, or 14 to 27% of the species' change to the vacuum level. A line also depends on its structure: bonds 0.02 Å shorter moved one molecule's Hf 4f by 0.22 eV.", "substrate": {"about": "Its own lines are of a hole in a supercell of 128 atoms of the bulk crystal, at the slab's calculated lattice. The scales' crystals have lattices of their own, so even a pure metal's line can differ a little from the one that sets its scale.", "binding_energy_eV": {"Ti 2p3/2": {"r²SCAN": 454.73, "RPBE": 454.75, "PBEsol": 454.76}, "N 1s": {"r²SCAN": 397.22, "RPBE": 397.22, "PBEsol": 397.43}}, "clean_face's_work_function_eV": {"r²SCAN": 3.48, "RPBE": 3.35, "PBEsol": 3.56}, "work_function_with_the_species_in_r²SCAN_eV": 3.52}, "lines": [{"line": "O 1s", "atom": "O1", "which_is": "O in MeOH (which has no bond to the surface), bonded to H and C", "atoms_like_it_with_itself": 1, "bond_lengths_ang": {"H": [0.98], "C": [1.43]}, "hydrogen_bonds": ["accepted from O, 1.64 Å from the H", "donated to O, 1.85 Å from the H"], "height_over_the_clean_face's_outermost_heavy_atom_ang": 2.2, "doubt": "With a hole in every cell the work function is under 2 eV, so the species probably draws too many electrons. In one such test, putting the holes twice as far apart cut those by 30%, and the line by 0.11 eV.", "binding_energy_eV": {"r²SCAN": 533.58, "RPBE": 533.54, "PBEsol": 533.53}, "shifts": [{"from": "free MeOH's O bonded to H and C", "eV": {"r²SCAN": -2.04, "RPBE": -2.2, "PBEsol": -2.09}, "initial-state_part_in_r²SCAN_eV": 0.2, "final-state_part_in_r²SCAN_eV": -2.24}], "in_r²SCAN": {"bader_charge_without_and_with_the_hole_e": [-1.22, -0.76], "species'_gain_of_bader_electrons_with_the_hole": 0.31, "correction_for_the_hole's_images_already_included_eV": -0.21}}, {"line": "C 1s", "atom": "C2", "which_is": "C in MeOH (which has no bond to the surface), bonded to 3 H and O", "atoms_like_it_with_itself": 1, "bond_lengths_ang": {"H": [1.09, 1.09, 1.09], "O": [1.43]}, "height_over_the_clean_face's_outermost_heavy_atom_ang": 2.9, "doubt": "With a hole in every cell the work function is under 2 eV, so the species probably draws too many electrons. In one such test, putting the holes twice as far apart cut those by 30%, and the line by 0.11 eV. The hole draws much of an electron from the slab, although its species has no bond to the surface. That state may be weak in a spectrum, whose main line would then lie higher.", "binding_energy_eV": {"r²SCAN": 287.5, "RPBE": 287.31, "PBEsol": 287.28}, "shifts": [{"from": "free MeOH's C bonded to 3 H and O", "eV": {"r²SCAN": -1.52, "RPBE": -1.78, "PBEsol": -1.64}, "initial-state_part_in_r²SCAN_eV": -0.06, "final-state_part_in_r²SCAN_eV": -1.46}], "in_r²SCAN": {"bader_charge_without_and_with_the_hole_e": [0.6, -0.62], "species'_gain_of_bader_electrons_with_the_hole": 0.44, "correction_for_the_hole's_images_already_included_eV": -0.12}}], "agreement_of_the_functionals": {"shifts_whose_sign_they_agree_on": 2, "shifts_whose_sign_they_disagree_on": 0, "their_mean_span": "0.20 eV, or 11% of the shifts' mean size"}, "clean_face's_top_atoms'_binding_energies_in_r²SCAN_eV": ["O bonded to H and 3 Ti, 0.0 Å deep: 532.67", "O bonded to 3 Ti, 0.1 Å deep: 530.14"], "structure": {"about": "In Å, with z along the outward normal. The atoms with lines are numbered, and the rest of the species and the slab's nearest atoms follow.", "cell_ang": [[10.347, 0.0, 0.0], [-5.174, 8.961, 0.0], [0.0, 0.0, 23.0]], "atoms": ["O1 0.00 0.00 0.00", "C2 -0.69 1.01 0.74", "H -1.16 1.74 0.07", "H -1.44 0.56 1.40", "H 0.05 1.52 1.35", "H -0.64 -0.41 -0.62", "H 0.93 0.55 -1.24", "O -1.41 -0.78 -2.26", "O -1.42 2.20 -2.29", "O 1.16 0.70 -2.20", "Ti -0.62 0.73 -3.34", "O 1.16 -2.27 -2.29", "Ti -0.51 -2.21 -3.32", "H -4.04 0.71 -1.22", "H -1.41 -3.78 -1.22"]}, "run_times": ["the ground state of a slab in VASP, in PBEsol and then RPBE and then r²SCAN (118 atoms): 3,565 s on 16 vCPUs (AMD EPYC).", "a core hole of a slab in VASP, in PBEsol and then RPBE and then r²SCAN, 2 runs (118 atoms): 2,595 to 3,512 s each on 16 vCPUs (AMD EPYC, Intel Xeon)."]}